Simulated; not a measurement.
{"formula": "C18H36B20Cu2", "space_group": "P-1", "property": "spin–orbit splittings at the band edges", "method": {"name": "r²SCAN with spin–orbit coupling", "program": "dft", "known_error": "In our tests on 11 semiconductors with no atom heavier than tellurium, r²SCAN's split-off energies were typically 5% under the measured ones (in Carrier and Wei, arXiv:cond-mat/0403409), while its gaps are usually too narrow, and its spin splittings have had only one test against measurement (Sakano et al., arXiv:1205.3005)."}, "notes": ["The bands, and so the gap, were made self-consistent with spin–orbit coupling, with no atom moved.", "The crystal has an inversion, which with time reversal keeps every level twofold, so no band's spins are split.", "Coordinates of k are in the reciprocal axes of the conventional cell.", "The remaining notes are on the crystal's structure and ground state.", "In a crystal of molecules, the gap in r²SCAN+rVV10 was typically 35 to 45% narrower than by G₀W₀ in our tests."], "values": {"r²SCAN_gap_without_the_coupling_eV": 3.27, "r²SCAN_gap_with_the_coupling_eV": 3.26, "valence_top_at": "Γ", "conduction_bottom_at": "zone-boundary point k = (−0.5, 0.5, 0.5)", "valence_spin_splitting_meV": 0, "valence_spin_splitting_coefficient_α_eV_Å": 0, "conduction_spin_splitting_meV": 0, "conduction_spin_splitting_coefficient_α_eV_Å": 0}, "structure": {"cell": {"a": 6.773, "b": 9.246, "c": 11.294, "alpha": 92.35, "beta": 94.69, "gamma": 105.55}, "sites": [["Cu", "2i", 0.2369, 0.3026, 0.2865], ["B", "2i", 0.2454, 0.2652, 0.6994], ["B", "2i", 0.2629, 0.3009, 0.5476], ["B", "2i", 0.2966, 0.6167, 0.4124], ["B", "2i", 0.3147, 0.6531, 0.262], ["B", "2i", 0.3358, 0.1448, 0.6028], ["B", "2i", 0.3417, 0.4517, 0.6591], ["B", "2i", 0.3902, 0.8043, 0.3727], ["B", "2i", 0.4594, 0.1989, 0.7485], ["B", "2i", 0.4631, 0.3887, 0.7822], ["B", "2i", 0.4872, 0.2582, 0.5033], ["C", "2i", 0.0793, 0.8281, 0.7853], ["C", "2i", 0.0506, 0.2262, 0.0244], ["C", "2i", 0.0674, 0.0913, 0.2413], ["C", "2i", 0.0894, 0.7609, 0.8942], ["C", "2i", 0.2038, 0.1555, 0.0523], ["C", "2i", 0.2161, 0.0901, 0.1611], ["C", "2i", 0.2452, 0.6762, 0.9219], ["C", "2i", 0.3942, 0.5069, 0.3186], ["C", "2i", 0.4885, 0.4391, 0.5448], ["H", "2i", 0.0611, 0.0276, 0.32], ["H", "2i", 0.041, 0.2737, 0.9386], ["H", "2i", 0.083, 0.2291, 0.738], ["H", "2i", 0.123, 0.2992, 0.4759], ["H", "2i", 0.142, 0.5619, 0.4541], ["H", "2i", 0.1938, 0.8263, 0.7237], ["H", "2i", 0.1603, 0.6224, 0.1974], ["H", "2i", 0.1716, 0.5551, 0.9182], ["H", "2i", 0.321, 0.7078, 1.0118], ["H", "2i", 0.2369, 0.0202, 0.5711], ["H", "2i", 0.2607, 0.5499, 0.6628], ["H", "2i", 0.3129, 0.1496, -0.0114], ["H", "2i", 0.331, 0.0305, 0.1815], ["H", "2i", 0.2909, 0.8908, 0.3855], ["H", "2i", 0.3619, 0.6952, 0.859], ["H", "2i", 0.4503, 0.1124, 0.8244], ["H", "2i", 0.4643, 0.4467, 0.8781], ["H", "2i", 0.4999, 0.2274, 0.4013]], "relaxed_in": "r²SCAN+rVV10", "starting_structure": "a measured one from the Crystallography Open Database"}, "ground_state": {"method": "r²SCAN+rVV10", "program": "dft", "energy_above_hull_meV_per_atom": 143, "magnetic_order": "none"}, "notes_on_the_results": {"notes": ["Without the coupling, neither edge is a threefold level that lies clear of the other bands, so no split-off energy is given.", "The remaining notes are on the crystal's structure and ground state.", "Its volume ends 7% smaller than in the measured structure from which it began. The calculation leaves out thermal and zero-point expansion."]}, "run_times": {"this_property": ["r²SCAN single point, 2 runs (76 atoms): 9 s (18 k-points) and 25 s (72 k-points) on 16 vCPUs (AMD EPYC).", "r²SCAN single point with band energies, 3 runs (76 atoms, 18 k-points): from 17 s (bands at 15 k-points) to 43 s (bands at 95 k-points) on 16 vCPUs, summing to 94 s.", "r²SCAN+SOC single point with band energies (76 atoms, 18 k-points, with a search for the band edges over many further k-points): 28 s on 16 vCPUs (AMD EPYC).", "Together these used 42 vCPU-minutes."]}}